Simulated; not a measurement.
{"formula": "RbSbB2O6", "space_group": "Cc", "property": "band gap under pressure", "method": {"name": "r²SCAN, from cells of slightly less and more volume with the shape and atoms relaxed, at 0 K", "program": "dft", "known_error": "In our tests of r²SCAN on nine mostly stiff crystals without moments, the gap's dE/d ln V was on average 1.0 eV from the measured one and its dE/dP 7 meV per GPa, though a soft crystal's error per GPa can be many times that."}, "notes": ["The slopes leave out spin–orbit coupling, which can change them.", "The remaining notes are on the crystal's structure and ground state.", "The gap in r²SCAN is typically 20 to 30% too narrow, by our tests."], "caution": "Some of these results are doubtful; see the notes after them.", "values": {"gap_slope_with_pressure_meV_per_GPa": 126, "gap_slope_with_log_volume_eV": -7.83, "least_direct_gap_slope_with_log_volume_eV": null, "hydrostatic_bulk_modulus_GPa": 62.2}, "structure": {"cell": {"a": 11.761, "b": 7.181, "c": 7.447, "beta": 125.39}, "sites": [["Rb", "4a", 0, 0.0218, 0], ["Sb", "4a", 0.0923, 0.4862, 0.8337], ["B", "4a", 0.2928, 0.1333, 0.0046], ["B", "4a", 0.3253, 0.2067, 0.5923], ["O", "4a", 0.0939, 0.4187, 0.089], ["O", "4a", 0.1935, 0.2568, 0.8624], ["O", "4a", 0.2463, 0.0513, 0.4768], ["O", "4a", 0.2699, 0.3804, 0.5375], ["O", "4a", 0.4272, 0.1828, 0.154], ["O", "4a", 0.4633, 0.1971, 0.764]], "relaxed_in": "r²SCAN", "starting_structure": "a measured one from the Crystallography Open Database"}, "ground_state": {"method": "r²SCAN", "program": "dft", "energy_above_hull_meV_per_atom": 0, "band_gap_eV": 3.73, "band_gap_with_spin_orbit_eV": 3.74, "magnetic_order": "none"}, "notes_on_the_results": {"notes": ["With 2% less and more volume (steps of 0.02 in ln V), and the shape and atoms relaxed, the pressure changes by +1.27 and −1.22 GPa, which is a bulk modulus of 62.2 GPa. Each 1% of volume changes a by 0.82%, b by 0.24% and c by 0.40%, and the angles too.", "The r²SCAN gap changes by +153 meV when squeezed and by −161 meV when stretched, so dE/d ln V is −7.83 eV and dE/dP is 125.8 meV per GPa.", "The least direct gap changes by +116 meV when squeezed and by −130 meV when stretched. Those make no single slope. The squeezed side alone gives a dE/d ln V of −5.78 eV and the stretched side −6.48, and neither counts as a result.", "The remaining notes are on the crystal's structure and ground state.", "Learned potentials relaxed some other structures of this formula and put them higher, and DFT didn't calculate them, so one may still be lower."]}, "run_times": {"this_property": ["r²SCAN relaxation in a fixed cell, 9 runs (20 atoms, 144 k-points): from 16 s (2 steps) to 43 s (6 steps) on 16 vCPUs (AMD EPYC), summing to 4.8 min.", "r²SCAN single point with band energies, 3 runs (20 atoms, 45 k-points, bands at 50 k-points): 11 to 13 s each on 16 vCPUs (AMD EPYC), summing to 36 s.", "Together these used 86 vCPU-minutes."]}}